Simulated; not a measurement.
{"formula": "MnHfCl6", "space_group": "R-3", "property": "band gap", "method": {"name": "HSE06, without phonons or spin–orbit coupling, but for the values that name the coupling", "program": "dft"}, "notes": ["Whether the gap is direct is judged in the zone of the magnetic cell, which is twice as large as the crystal's primitive cell and folds its bands.", "Excitations within a partly filled d shell can absorb light far below this gap.", "That is with the moments along c, and is only an estimate, since a magnet's band edges may be other states in the two methods.", "The remaining notes are on the crystal's structure and ground state.", "r²SCAN+U+rVV10 can choose the wrong magnetic order, or give one to a crystal that really has none."], "caution": "The crystal's structure or ground state is in some doubt; see the notes after the results.", "structure": {"cell": {"a": 6.195, "c": 17.097}, "sites": [["Mn", "3a", 0, 0, 0], ["Hf", "3b", 0, 0, 0.5], ["Cl", "18f", 0.0083, 0.3429, 0.2489]], "relaxed_in": "r²SCAN+U+rVV10 (U = 1.7 eV on Mn)", "starting_structure": "a calculated one from the Alexandria database"}, "values": {"band_gap_eV": 4.51, "gap_type": "direct", "least_direct_gap_eV": 4.51, "band_gap_with_spin_orbit_eV": 4.48, "sizes_of_the_largest_moments_within_atomic_spheres_μB": {"Mn": 4.5}}, "ground_state": {"method": "r²SCAN+U+rVV10", "program": "dft", "energy_above_hull_meV_per_atom": 28, "band_gap_eV": 3.66, "band_gap_with_spin_orbit_eV": 3.62, "magnetic_order": "antiferromagnetic"}, "notes_on_the_results": {"notes": ["The gap with spin–orbit coupling is HSE06's, less the 0.03 eV that the coupling takes from the gap in r²SCAN+U+rVV10 on this structure.", "The remaining notes are on the crystal's structure and ground state.", "The crystal lies 28 meV per atom above another structure of this formula, one built by analogy with a form of FeHfCl₆, in space group P-31c."], "on_the_method": {"known_error": "We have no test on such salts of divalent manganese, and in our tests on ten ionic halides without moments, to which it gave 4 to 6 eV, HSE06 was 1.1 to 2.6 eV narrower than the measured band gap."}}, "run_times": {"this_property": ["HSE06 single point with band energies (16 atoms, 16 k-points, bands at 3 k-points, spin-polarised): 39 s on 16 vCPUs (AMD EPYC)."]}}